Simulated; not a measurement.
{"formula": "NiPdAs", "space_group": "P4/nmm", "property": "orbital make-up of the electronic states", "method": {"name": "r²SCAN, with Löwdin's projections of the states", "program": "our DFT code", "known_error": "In our tests on 61 crystals, our DFT code and VASP agreed within 0.05 eV on a centre and 1 point on a share nine times in ten, but another choice of orbitals often changes a share by 10 to 60% of itself, and typically moves a centre by 0.1 eV, or by 0.3 for an early metal's d and 0.7 for a metal's p."}, "notes": ["Our DFT code projects the states on free atoms' orbitals, made orthogonal by Löwdin's method, and our own script averages over energy, so counts and shares are approximate.", "A shell's centre is the mean energy of the middle 80% of its filled states, over all its element's atoms, and its marks are the means around their 10% and 90% points. Its count includes its share of the bonds, so a formally empty shell has one too.", "Energies are from the Fermi level, and states are counted down to −12 eV, or −17 for As 4s and As 4p. A shell may have gaps between its marks, so its centre is a mean and needn't be a level. Weight in a distant band can pull a mark far out, and the centre too.", "Densities of states are of both spins, and are converged to about 5%, except beside narrow peaks and in dips. Those at the Fermi level are averaged over about 0.1 eV, so beside a steep edge they take in its tail.", "The rest of the states lies in shells that aren't named, such as most elements' outer s, or in no orbital, as between the atoms. Most metals' empty p shells aren't projected on, so their neighbours' counts and shares take in part of that weight."], "caution": "The crystal's structure or ground state is in some doubt; see the notes after the results.", "values": {"filled_shells": {"Ni 3d": {"electrons_per_atom": 8.9, "centre_eV": -2.47, "lower_mark_eV": -4.5, "upper_mark_eV": -1.2}, "Pd 4d": {"electrons_per_atom": 9.2, "centre_eV": -3.45, "lower_mark_eV": -5.6, "upper_mark_eV": -1.7}, "As 4s": {"electrons_per_atom": 1.7, "centre_eV": -12.5, "lower_mark_eV": -13.6, "upper_mark_eV": -5.4}, "As 4p": {"electrons_per_atom": 3.6, "centre_eV": -5.28, "lower_mark_eV": -7.2, "upper_mark_eV": -1.6}}, "states_at_the_fermi_level_per_eV_per_atom": 0.77, "mean_states_per_eV_per_atom_in_ranges_from_the_fermi_level": {"−1.5 to 0 eV": 0.52, "−0.3 to 0 eV": 0.65, "0 to 0.3 eV": 0.75, "0 to 1.5 eV": 0.51}, "shares_at_the_fermi_level_percent": {"Ni 3d": 40, "As 4p": 27, "Pd 4d": 21, "As 4s": 5, "the rest": 8}, "states_at_the_fermi_level_per_eV_per_atom_of_its_element": {"Ni 3d": 0.91, "Pd 4d": 0.48, "As 4s": 0.11, "As 4p": 0.62}}, "structure": {"origin_choice": 2, "cell": {"a": 3.729, "c": 6.072}, "sites": [["Ni", "2a", 0.75, 0.25, 0], ["Pd", "2c", 0.25, 0.25, 0.3559], ["As", "2c", 0.25, 0.25, 0.7598]], "relaxed_in": "r²SCAN", "starting_structure": "a calculated one from the Alexandria database"}, "ground_state": {"method": "r²SCAN", "program": "our DFT code", "energy_above_hull_meV_per_atom": 26, "magnetic_order": "none"}, "notes_on_the_results": {"notes": ["Within 1.5 eV of the Fermi level the density of states, per eV and atom and averaged over about 0.1 eV, is highest (1.42) at the lower end of that range. Within 1.5 eV of the Fermi level it is lowest (0.19) at −0.80 eV.", "The remaining notes are on the crystal's structure and ground state.", "The crystal lies 26 meV per atom above another structure of this formula, one built by analogy with a form of NiPdTe, in space group Pnma."]}, "run_times": {"this_property": ["Our DFT code, r²SCAN single point with density of states (6 atoms, 600 k-points, 3,564-point k-mesh for the density of states): 35 s on 4 vCPUs (Intel Xeon)."]}}